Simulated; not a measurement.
{"formula": "SrMnF5", "space_group": "C2/c", "property": "refractive index and optical absorption", "method": {"name": "r²SCAN+U by independent particles, moved to HSE06's gap, without excitons, local fields, phonons or spin–orbit coupling", "program": "dft", "known_error": "We have no test on magnets, and in our tests on 54 other crystals with direct gaps over 1.2 eV, it missed the refractive index measured below the gap by 3% on average."}, "notes": ["In a magnet one shift for all transitions is crude, and those within an ion's own shell, which colour many such crystals, are missing.", "The onsets share the error of HSE06's gap. In our tests on 44 magnetic insulators of 3d metals, HSE06 missed the measured gap, mostly an edge of absorption, by 0.7 eV on average, and was usually too wide.", "Coordinates of k are in the reciprocal axes of the conventional cell.", "The remaining notes are on the crystal's structure and ground state.", "In our tests on five chlorides and bromides, the gap in r²SCAN with a U was up to 1.5 eV too narrow. We have tested no fluoride, whose gap may be several eV too narrow.", "r²SCAN+U can choose the wrong magnetic order, or give one to a crystal that really has none."], "structure": {"cell": {"a": 9.361, "b": 6.555, "c": 8.163, "beta": 115.99}, "sites": [["Sr", "4e", 0, 0.4528, 0.25], ["Mn", "4a", 0, 0, 0], ["F", "4e", 0, 0.075, 0.25], ["F", "8f", 0.008, 0.2889, 0.9729], ["F", "8f", 0.2166, 0.0124, 0.6103]], "relaxed_in": "r²SCAN+U (U = 1.7 eV on Mn)", "starting_structure": "a calculated one, made by putting other elements into a structure from the Materials Project or the Crystallography Open Database and relaxing it with the learned potential PET-OMat"}, "values": {"refractive_index_at_long_wavelengths": 1.46, "electronic_permittivity": 2.13, "refractive_index_at_589_nm": 1.47, "refractive_index_at_589_nm_by_polarisation": {"along c": 1.43, "along b": 1.47, "perpendicular to the bc plane": 1.51}, "birefringence_at_long_wavelengths": 0.073, "birefringence_at_589_nm": 0.077, "abbe_number": 56, "onset_of_direct_absorption_at_1_per_μm_eV": 4.13, "onset_above_band_gap_eV": 0.13, "onset_of_direct_absorption_at_10_per_μm_eV": 6.69, "direct_absorption_at_589_nm_per_μm": 0, "efficiency_of_an_ideal_solar_cell_0.5_μm_thick_by_direct_absorption_percent": 0.0}, "ground_state": {"method": "r²SCAN+U", "program": "dft", "energy_above_hull_meV_per_atom": 0, "magnetic_order": "antiferromagnetic"}, "notes_on_the_results": {"notes": ["Every transition is moved up by 1.80 eV, which makes the least direct gap 4.10 eV, as in HSE06. The band gap in HSE06 is 4.00 eV, and without phonons nothing is absorbed between the two.", "The transition across r²SCAN+U's least direct gap, at the zone-boundary point k = (1, 0, −0.5), is forbidden or nearly so: its Kane energy 2|p|²/m is under 0.01 eV. No transition at that point up to 3.0 eV higher has a mean Kane energy of 1 eV.", "Some polarisation reaches 1 per μm at 4.10 eV, and each has done so by 6.24 eV. But they don't all reach it at once until 6.60 eV.", "Up to 11 eV, the mean ε₂, smoothed, has 5 peaks, of which the lowest in energy and the most prominent are 1.3 at 7.3 eV, 2.0 at 8.1 eV, 1.8 at 8.9 eV and 1.1 at 9.8 eV."]}, "run_times": {"this_property": ["HSE06 single point with band energies (14 atoms, 45 k-points, bands at 8 k-points, spin-polarised): 67 s on 16 vCPUs (AMD EPYC).", "r²SCAN+U single point with independent-particle optics, 2 runs (14 atoms, 189 k-points, spin-polarised): 56 s (1 k-point for the optics, 42 empty bands) and 12 min (67 empty bands) on 16 vCPUs (AMD EPYC).", "Together these used 3.7 vCPU-hours."]}}